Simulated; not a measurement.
{"formula": "BaTiO3", "space_group": "Pm-3m", "property": "core-level shift in X-ray photoemission", "of": {"line": "O 1s", "reference": "IrO₂, in space group 136"}, "method": {"name": "r²SCAN without spin–orbit coupling, with a core electron taken out of one atom in a supercell of 80 atoms, and the valence electrons relaxed (ΔSCF). Our own script subtracts the reference crystal's result", "program": "VASP 6.6.1, with our DFT code and pydefect 0.10.1 for a charged supercell's images", "known_error": "In our tests on 16 lines of oxides with a gap, 11 shifts were 0.4 to 1.5 eV above the measured ones, by 1.1 on average, and the others, which were Ti's and those of the narrow-gap Bi₂O₂Se, were up to 0.8 below them."}, "notes": ["The hole leaves the supercell charged. The screening part includes a correction of +0.34 eV for its periodic images, with the electrons' permittivity of 6.0 that our DFT code gives in r²SCAN.", "Counted from the valence band's top, as the known error's measurements of such crystals are too, a shift tells as much of that top as of the atom's charge. Counted from the Fermi level, as most spectra are, the line would lie higher by up to that top's real distance from the conduction band. The top is r²SCAN's, whose error differs between kinds of state, so a small shift between two crystals with unlike tops may be the functional's.", "A positive shift is a higher binding energy than the reference's. The initial-state part is from the level's depth in the ground state, and the screening part is positive where the hole is screened less well than in the reference. Satellites, vibrations and surfaces are left out.", "The level's depth is from the crystal's own cell, and the screening part from two runs of the supercell with the same settings, with the hole and without. There the hole's atom is a species of its own, and the others may have softer PAW files.", "The reference was calculated at its measured structure.", "The remaining notes are on the crystal's structure and ground state.", "A measured crystal that otherwise matches it is reported with a distortion to a lower symmetry, which the calculated one lacks.", "The crystal lies 9 meV per atom above another structure of this formula, a measured one (COD 9016624) in space group R3m.", "A real form can lie above another if it is made at high pressure or temperature. DFT can also misrank two forms, as r²SCAN puts rutile above anatase, and hcp Co above bcc.", "The gap in r²SCAN is typically 20 to 30% too narrow, by our tests."], "values": {"binding_energy_from_the_valence_band_top_eV": 527.48, "binding_energy_shift_eV": -2.52, "initial_state_part_eV": -3.5, "screening_part_eV": 0.99, "counted_from": "the valence band's top", "reference_counted_from": "the Fermi level"}, "structure": {"cell": {"a": 3.994}, "sites": [["Ba", "1a", 0, 0, 0], ["Ti", "1b", 0.5, 0.5, 0.5], ["O", "3c", 0, 0.5, 0.5]], "relaxed_in": "r²SCAN", "starting_structure": "a calculated one from the Materials Project"}, "ground_state": {"method": "r²SCAN", "program": "our DFT code", "energy_above_hull_meV_per_atom": 9, "magnetic_order": "none"}, "run_times": {"this_property": ["Our DFT code, r²SCAN DFPT permittivity and Born charges with their ground state (5 atoms, 250 k-points, 250-point k-mesh for the density and further k-points of its own for the field's response): 7 s on 4 vCPUs (AMD EPYC).", "pydefect, image-charge correction: 1 s on 4 vCPUs (AMD EPYC).", "Its runs, timed or not, include those on its reference."]}}